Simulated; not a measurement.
{"formula": "Ba3Zr2S7", "space_group": "P4_2/mnm", "property": "the gap, split-off energies, and Rashba and valley splittings of an insulator", "method": {"name": "a study of the band edges with spin–orbit coupling, starting from the crystal as relaxed in r²SCAN+rVV10", "program": "dft", "settings": {"functional": "r2SCAN"}, "run_in": "r²SCAN with spin–orbit coupling", "as_run": ["The DFT code calculated the crystal again in r²SCAN with spin–orbit coupling, self-consistently and with no atom moved."], "in_general": "The DFT code finds the band edges self-consistently with spin–orbit coupling, on the ground state's structure. A Rashba or other linear coefficient is half the slope at which the spins' branches part, from where time reversal joins them. In r²SCAN, split-off energies lie typically 5% under the measurements in Carrier and Wei (arXiv:cond-mat/0403409). One giant Rashba splitting matches Sakano's photoemission (arXiv:1205.3005). The gaps are too narrow. The DFT code gives the levels and spins. Our own scripts take their differences and slopes, and take the crystal field out of a split-off energy by Hopfield's model."}, "notes": ["The DFT code calculated the crystal again in r²SCAN with spin–orbit coupling, self-consistently and with no atom moved.", "The crystal has an inversion, which with time reversal keeps every level twofold, so no band's spins are split."], "values": {"band_gap_with_spin–orbit_coupling_in_r²SCAN_in_eV": 1.1, "split-off_energy_of_the_valence_edge_in_r²SCAN_in_eV": null, "spin_splitting_at_the_valence_edge_in_r²SCAN_in_meV": 0, "linear_coefficient_of_the_valence_edge's_spin_splitting_in_r²SCAN_in_eV_Å": 0, "share_of_Rashba's_pattern_in_the_valence_edge's_spins_in_r²SCAN_in_%": 0, "share_of_the_valence_edge's_spins_on_one_axis_in_r²SCAN_in_%": null, "overall_share_of_the_valence_edge's_spins_on_one_axis_in_r²SCAN_in_%": null, "split-off_energy_of_the_conduction_edge_in_r²SCAN_in_eV": null, "spin_splitting_at_the_conduction_edge_in_r²SCAN_in_meV": 0, "linear_coefficient_of_the_conduction_edge's_spin_splitting_in_r²SCAN_in_eV_Å": 0, "share_of_Rashba's_pattern_in_the_conduction_edge's_spins_in_r²SCAN_in_%": 0, "share_of_the_conduction_edge's_spins_on_one_axis_in_r²SCAN_in_%": null, "overall_share_of_the_conduction_edge's_spins_on_one_axis_in_r²SCAN_in_%": null, "valley_splitting_of_the_valence_edge_in_r²SCAN_in_meV": 0}, "structure": {"cell": {"a": 7.094, "c": 25.373}, "sites": [["Ba", "4f", 0.2455, 0.2455, 0], ["Ba", "8j", 0.2624, 0.2624, 0.1813], ["Zr", "8j", 0.2506, 0.2506, 0.4002], ["S", "4e", 0, 0, 0.1111], ["S", "4e", 0, 0, 0.4176], ["S", "4g", 0.2087, 0.7913, 0], ["S", "8h", 0, 0.5, 0.0956], ["S", "8j", 0.2174, 0.2174, 0.3019]], "relaxed_in": "r²SCAN+rVV10", "starting_structure": "a measured one from the Crystallography Open Database"}, "notes_on_the_results": {"notes": ["Band gap with the coupling: 1.10 eV, indirect, from M to Γ, against 1.10 eV without it. At the conduction edge's k-point the direct gap is only 83 meV wider.", "Without the coupling, neither edge is a threefold level that lies clear of the other bands, so no split-off energy is given."]}, "run_times": {"this_calculation": ["r²SCAN single point, 2 runs (48 atoms): 13 s (16 k-points) and 18 s (32 k-points) on 16 vCPUs (Intel Xeon).", "r²SCAN single point with band energies, 2 runs (48 atoms, 16 k-points): 22 s (bands at 12 k-points) and 32 s (bands at 26 k-points) on 16 vCPUs.", "r²SCAN+SOC single point with band energies (48 atoms, 16 k-points, with a search for the band edges over many further k-points): 68 s on 16 vCPUs (AMD EPYC).", "Together these used 41 vCPU-minutes."]}}